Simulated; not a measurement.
{"property": "capture of carriers at a defect's level", "host": "4H-SiC", "formula": "SiC", "space_group": "P6_3mc", "defect": "P on a site of Si next to vanadium (V, which isn't a vacancy) on a site of Si", "symbol": "P_Si–V_Si", "level": "(+2/+1)", "lies_on": "the quasi-cubic site of Si and the quasi-cubic site of Si", "series": ["Capture at the levels of P_Si–V_Si in 4H-SiC", "Capture at the (+2/+1) level of P_Si in 4H-SiC, alone and with a neighbouring defect", "Capture at the (+2/+1) level of V_Si in 4H-SiC, alone and with a neighbouring defect"], "method": "Every value is calculated by DFT, and not measured, in our plane-wave PAW DFT code. Each is under its method's name: the screened hybrid HSE06; DD-r²SCAN, which is r²SCAN with a share of 1/ε∞ = 0.151 of unscreened exact exchange; the middle-range hybrid HISS; or plain r²SCAN, whose gap is too narrow. The cell has 160 sites, on r²SCAN's lattice, with a shifted 2×2×2 k-mesh and smooth cutoffs centred on 390 eV (HSE06, DD-r²SCAN, HISS and r²SCAN). Each charge's start came from a search of many sites, shapes and spins in r²SCAN and HSE06, on an earlier build. HSE06 relaxed those starts. To find two states that a downhill path joins, one charge's structure is then given the other charge and relaxed. Each method relaxed both states at those spins, and followed each along the line through the minima, with closed shells kept unpolarised. Lower electronic states were searched for at both minima's structures, and not at the other points. The points take a looser SCF tolerance than the default, which moved a test's energy by under 0.2 meV. Where the carrier leaves its orbital on the defect, the difference of the two curves is extended as a straight line. Levels have Kumagai and Oba's correction (Phys. Rev. B 89, 195205), and count from that method's own band edges. The ions beyond the cell are added, as a second vibration that a point charge displaces, to the relaxation energies, Huang–Rhys factors, light, barriers and cross-sections. Cross-sections follow Alkauskas, Yan and Van de Walle (Phys. Rev. B 90, 075202), on each method's anharmonic curves. All take HSE06's electron–phonon coupling with the bands within 26 meV of the edge, uncorrected for the cell's charge, and a point charge's Sommerfeld factor at HSE06's harmonic mean mass. That analysis is by our own code. There is no spin–orbit coupling, dispersion term, vibrational entropy or narrowing of the gap by vibrations.", "lab_check": {"result": "This kind missed most of the marks that were set before it was compared with measurements. Only its levels passed. The figures are HSE06's, mostly for Si, Ge and GaN, and no gate oxide or silicon nitride was checked.", "levels": "Passed in HSE06 and DD-r²SCAN, and missed in the other two. 55 of 57 were found, and missed by 0.13 eV on average (10% of the gap), and by up to 0.67. DD-r²SCAN's missed by 0.13, HISS's by 0.18 and r²SCAN's by 0.28. Differences within a host missed by 0.14 eV, which is 90% of their mean size, though those over 0.2 eV had the right sign in 93% of pairs. The only three in oxides (Ga₂O₃ and ZnO) were all about 0.4 eV too shallow (34 to 71% of their depth). HSE06's gaps of GaN and AlN are 8% too narrow, and the other hybrids' 5 to 16% too wide. Oxides' gaps may be further off.", "relaxation_energies": "Missed. 20 were too large by 0.17 eV on average (53% of the measured mean), as an offset and not a factor, and the other hybrids' were larger still. In GaN about 0.07 eV of that comes from how the measured ones are defined. Changes within a host were good to 28%, and those over 0.1 eV had the right sign in 96% of pairs. Ten phonon energies were 37% too low, largely as they leave out the ions beyond the cell.", "light": "Missed. All 16 energies were too low, by 0.45 eV on average (17%; DD-r²SCAN's missed by 12% and HISS's by 11%) and by up to 1.3 in ZnO, though changes over 0.2 eV within a host all had the right sign. Ten widths in GaN were within 11% on average, but their order was unreliable.", "cross_sections": "Missed badly. 30 of 44 got a value. The 16 that release under three times their relaxation energy were off by a median factor of 10, and by up to 10⁵. The other 14 were off by a median factor of about 6,000, and by up to 10¹⁰ or more, nearly all too low, as were all 7 at attractive centres.", "barriers": "Missed. The cross-sections' own had a value for only 11, which missed by 0.02 eV on average, or as much as their size. Of the 16 classical barriers on the curves, 8 were under 0.1 eV, and the rest were 0.12 to 2.3 eV. So a high barrier or a small cross-section here doesn't show that the real capture is slow."}, "known_error": "A random sample, of 69 levels of 25 defects, was repeated in HSE06 in a cell about twice as large, at one k-point. In gaps over 2 eV the levels moved by 0.3% of the gap on average, the relaxation energies by 1.5% of their mean and the barriers by 5% of theirs. In narrower gaps those were 1.3%, 7% and 27%, the last mostly in a few cases. Cross-sections typically moved under twofold, but at worst by over 10⁵ (in Ge). By the later, fuller set of those repeats, about one in nine distances between the minima, and one in seven Huang–Rhys factors, moved by 10% or more. Searching 26 crossings in all coordinates changed their barriers by about 20% of their mean, and lowered 5 by over 0.1 eV. In a small cell, VASP's HSE06 repeated 172 sums of the two relaxation energies to 0.3% of their mean in the wider gaps, and to 0.5% in the narrower. In one more it ended in another electronic state, and was 55% higher. A barrier that rests on an extended curve is rough. Searching 61 defects again, with three times the random moves, found a lower state at 7 of their 183 stable charges (4%).", "definitions": "Q is the mass-weighted distance along the straight line from the higher charge's minimum (x = 0) to the lower's (x = 1). A charge's relaxation energy is its energy at the other's structure above its own minimum. Its phonon energy is from the cell's curvature along Q about that minimum, and its Huang–Rhys factor counts the phonons in its relaxation. A barrier on the curves is the least classical energy at which the two states meet, with the carrier at its band's edge. Tunnelling or a crossing off the line can make a real activation energy far lower, and a repulsive centre's field adds to it. Marcus's is (released − λ)²/4λ, for the mean relaxation energy λ, where the two are within twofold. A capture is inverted if it releases more than the final charge's relaxation energy. Light's energies are vertical ones, between the level and that band's edge. They're given where they lie in the gap and both charges keep the carrier on the defect, and don't show that it glows. A width is at half height, for a Gaussian. It takes one vibration along the line for all those in the cell, and so is narrower than they would give wherever soft and stiff ones both take part. A cross-section is for direct capture by many phonons alone, into one final structure, and is the coefficient over √(3kT/m), with the density-of-states mass. It leaves out capture through excited or hydrogen-like states, other vibrations, Auger capture and light, so a real one can be far larger. The carrier is taken to be in its band, though many oxides trap holes by themselves. A host's atom between the sites, with an empty site beside it, has sometimes just swung aside by about 1 Å, with its bonds whole. A small v is a vacancy.", "notes_with_values_in_HSE06_unless_they_name_another_method": ["Some of these results are doubtful; see the notes after them."], "band_gap_eV": {"HSE06": 3.14, "DD-r²SCAN": 3.5, "HISS": 3.68, "r²SCAN": 2.61}, "level_above_valence_band_eV": {"HSE06": 0.54, "DD-r²SCAN": 0.68, "HISS": 0.47, "r²SCAN": 0.47}, "distance_between_the_minima_u½Å": {"HSE06": 0.59, "DD-r²SCAN": 0.6, "HISS": 0.62, "r²SCAN": 0.56}, "longest_move_of_an_atom_Å": {"HSE06": 0.06, "DD-r²SCAN": 0.06, "HISS": 0.06, "r²SCAN": 0.06}, "part_of_each_relaxation_energy_from_ions_beyond_the_cell_eV": 0.09, "states": [{"charge": 2, "net_spin_μB": 0, "structure_in_HSE06": "One P lies on a 4-fold site of Si, with 4 C at 1.81 to 1.82 Å. One V lies on a 4-fold site of Si, with 4 C at 1.90 to 1.96 Å. Those two atoms are 3.12 Å apart.", "relaxation_energy_eV": {"HSE06": 0.35, "DD-r²SCAN": 0.35, "HISS": 0.38, "r²SCAN": 0.31}, "phonon_energy_meV": {"HSE06": 79, "DD-r²SCAN": 79, "HISS": 81, "r²SCAN": 77}, "Huang_Rhys_factor": {"HSE06": 4.0, "DD-r²SCAN": 4.0, "HISS": 4.4, "r²SCAN": 3.6}}, {"charge": 1, "net_spin_μB": 1, "structure_in_HSE06": "One P lies on a 4-fold site of Si, with 4 C at 1.79 to 1.82 Å. One V lies on a 4-fold site of Si, with 4 C at 1.95 to 2.00 Å. Those two atoms are 3.12 Å apart.", "relaxation_energy_eV": {"HSE06": 0.35, "DD-r²SCAN": 0.36, "HISS": 0.39, "r²SCAN": 0.31}, "phonon_energy_meV": {"HSE06": 79, "DD-r²SCAN": 78, "HISS": 81, "r²SCAN": 77}, "Huang_Rhys_factor": {"HSE06": 4.1, "DD-r²SCAN": 4.1, "HISS": 4.5, "r²SCAN": 3.6}}], "electron_capture": {"reaction": "P_Si–V_Si(+2) + e⁻ → P_Si–V_Si(+1)", "centre": "attractive", "energy_released_eV": {"HSE06": 2.6, "DD-r²SCAN": 2.83, "HISS": 3.21, "r²SCAN": 2.14}, "barrier_rests_on_an_extended_curve_in": "HSE06, DD-r²SCAN, HISS and r²SCAN", "barrier_on_the_curves_eV": {"HSE06": "over 2.5", "DD-r²SCAN": "over 2.5", "HISS": "over 2.5", "r²SCAN": "over 2.5"}, "Marcus's_barrier_eV": {"HSE06": "over 2.5", "DD-r²SCAN": "over 2.5", "HISS": "over 2.5", "r²SCAN": "over 2.5"}, "emitted_light_eV": {"HSE06": 2.25, "DD-r²SCAN": 2.47, "HISS": 2.82, "r²SCAN": 1.83}, "its_width_at_0_K_eV": {"HSE06": 0.42, "DD-r²SCAN": 0.42, "HISS": 0.45, "r²SCAN": 0.39}, "absorbed_light_that_frees_the_carrier_eV": {"HSE06": 2.95, "DD-r²SCAN": 3.17, "HISS": 3.59, "r²SCAN": 2.44}, "doubts_on_the_cross_section": "In HSE06 the capture releases over three times its relaxation energy, where one vibration gives far too little, and other routes usually take over. An attractive centre often captures much faster through its hydrogen-like states.", "direct_multiphonon_cross_section_at_300_K_cm²": {"HSE06": "under 1e-24", "DD-r²SCAN": "under 1e-24", "HISS": "under 1e-24", "r²SCAN": "under 1e-24"}, "in_HSE06": {"coupling_eV_per_u½Å": 0.018, "coupling_taken_at": "P_Si–V_Si(+1)", "Sommerfeld_factor_at_300_K": 19.0}}, "hole_capture": {"reaction": "P_Si–V_Si(+1) + h⁺ → P_Si–V_Si(+2)", "centre": "repulsive", "energy_released_eV": {"HSE06": 0.54, "DD-r²SCAN": 0.68, "HISS": 0.47, "r²SCAN": 0.47}, "barrier_on_the_curves_eV": {"HSE06": 0.03, "DD-r²SCAN": 0.08, "HISS": 0.01, "r²SCAN": 0.02}, "Marcus's_barrier_eV": {"HSE06": 0.03, "DD-r²SCAN": 0.07, "HISS": 0.0, "r²SCAN": 0.02}, "emitted_light_eV": {"HSE06": 0.19, "DD-r²SCAN": 0.33, "HISS": 0.09, "r²SCAN": 0.16}, "absorbed_light_that_frees_the_carrier_eV": {"HSE06": 0.89, "DD-r²SCAN": 1.03, "HISS": 0.86, "r²SCAN": 0.78}, "direct_multiphonon_cross_section_at_300_K_cm²": {"HSE06": 3.3e-19, "DD-r²SCAN": 1.7e-19, "HISS": 4.5e-19, "r²SCAN": 3.4e-19}, "its_range_among_the_hybrids_in_decades": 0.4, "in_HSE06": {"coupling_eV_per_u½Å": 0.011, "coupling_taken_at": "P_Si–V_Si(+2)", "Sommerfeld_factor_at_300_K": 0.0028, "coefficient_at_300_K_cm³_per_s": 3e-12, "cross_section_cm²": {"150 K": 5.6e-20, "450 K": 7.4e-19}, "its_activation_energy_near_300_K_eV": 0.06}}, "agreement_between_methods": {"the_level_lies": {"in the gap's lower half": "HSE06, DD-r²SCAN, HISS and r²SCAN"}, "the_lower_barrier_on_the_curves_is": {"the hole's": "HSE06, DD-r²SCAN, HISS and r²SCAN"}, "the_electron's_capture_is": {"inverted": "HSE06, DD-r²SCAN, HISS and r²SCAN"}, "the_hole's_capture_is": {"inverted": "HSE06, DD-r²SCAN, HISS and r²SCAN"}, "range_of_λ_among_the_hybrids_as_percent_of_its_mean": 10}, "atoms_in_HSE06": {"orbital_that_takes_the_carrier": "By Löwdin's projections at x = 0.5 and one k-point, which can make like atoms differ, it has 81% on V1 (mostly d), and 1% on the half of the atoms that is furthest from the defect.", "bonds_and_near_distances_that_change_most_Å_from_+2_to_+1": ["C7–V1 1.914 → 1.976", "C5–V1 1.897 → 1.950", "C6–V1 1.900 → 1.951", "Si1–C5 1.920 → 1.873", "Si2–C7 1.918 → 1.875", "C2–V1 1.961 → 2.000"], "columns": "atom | place at x = 0, in Å from the defect's middle | move to x = 1, in Å | moments at x = 0 and 1, in μB | Bader charges likewise", "nearest_atoms": ["P1 | 0.78 1.35 0.02 | 0.01 0.00 -0.01 | 0.00 0.01 | 2.57 2.58", "V1 | -0.78 -1.35 -0.02 | 0.00 0.00 -0.01 | 0.00 0.95 | 1.75 1.68", "C1 | 2.26 2.19 -0.59 | 0.01 0.01 0.00 | 0.00 0.00 | -2.60 -2.62", "C2 | 0.81 -0.35 -0.60 | 0.03 0.03 -0.01 | 0.00 0.00 | -2.29 -2.40", "C3 | -0.71 2.19 -0.59 | 0.00 0.00 0.00 | 0.00 0.00 | -2.60 -2.60", "C4 | 0.77 1.33 1.84 | 0.00 0.00 0.00 | 0.00 0.00 | -2.61 -2.61", "C5 | -2.34 -0.45 -0.61 | -0.04 0.03 -0.04 | 0.00 0.00 | -2.40 -2.55", "C6 | -0.78 -3.16 -0.61 | -0.01 -0.06 -0.01 | 0.00 -0.01 | -2.40 -2.55", "C7 | -0.78 -1.35 1.89 | 0.01 -0.02 0.05 | 0.00 0.00 | -2.41 -2.56", "Si1 | -2.32 -0.46 -2.53 | -0.01 0.01 0.01 | 0.00 0.01 | 2.85 2.86", "Si2 | 0.79 -2.25 2.54 | -0.01 0.01 0.01 | 0.00 0.01 | 2.85 2.85"]}, "curves_in_HSE06": {"columns": "x | Q in u½Å | the cell's energy in eV above its own minimum, of P_Si–V_Si(+2) | of P_Si–V_Si(+1). Brackets mark a point that the curve leaves out, as one charge's electrons are changing their state there or before it, and a dash one that wasn't obtained.", "points": ["-3.02 | -1.78 | 2.611 | (4.420)", "-2.24 | -1.33 | 1.409 | 2.853", "-1.49 | -0.88 | 0.608 | 1.667", "-0.73 | -0.43 | 0.144 | 0.801", "0.00 | 0.00 | 0.000 | 0.265", "0.25 | 0.15 | 0.016 | 0.149", "0.50 | 0.30 | 0.065 | 0.066", "0.75 | 0.44 | 0.145 | 0.016", "1.00 | 0.59 | 0.257 | 0.000", "1.73 | 1.02 | 0.755 | 0.138", "2.52 | 1.49 | 1.577 | 0.597", "3.34 | 1.97 | 2.715 | 1.396", "4.20 | 2.49 | 4.230 | 2.596"]}, "host_crystal": {"primitive_cell_Å": ["3.0779 0.0000 0.0000", "-1.5390 2.6655 0.0000", "0.0000 0.0000 10.0772"], "supercell_matrix": [[0, 4, 0], [2, -1, -1], [-5, -2, 0]], "nearest_image_Å": 12.3, "means_over_directions_in_r²SCAN": {"optical_permittivity": 6.64, "static_permittivity": 10.0, "mean_longitudinal_optical_phonon_meV": 121}, "masses_of_one_band_and_valley_in_HSE06": {"electron": {"density_of_states": 0.35, "harmonic_mean": 0.34}, "hole": {"density_of_states": 1.6, "harmonic_mean": 0.68}}}, "notes_on_the_results": {"notes_with_values_in_HSE06_unless_they_name_another_method": ["In the search for starts this pair at +2 lay above its separated parts at every Fermi level, so there it isn't bound, and would last only while they can't move."]}, "run_times": ["HSE06 relaxation and search for lower electronic states in our DFT code, 3 runs (160 atoms): 26 to 40 s each on one H100.", "HSE06 in our DFT code: both charges' relaxations, the points of both curves, and the searches for lower electronic states (160 atoms): 217 s on one H100.", "HSE06 relaxation of the perfect supercell, and band edges in the primitive cell, in our DFT code (160 atoms): 12 s on one H200.", "HSE06 electron–phonon couplings with the band edges in our DFT code (160 atoms): 155 s on one H100.", "DD-r²SCAN in our DFT code: both charges' relaxations, the points of both curves, and the searches for lower electronic states (160 atoms): 237 s on one H100.", "DD-r²SCAN relaxation of the perfect supercell, and band edges in the primitive cell, in our DFT code (160 atoms): 15 s on one H100.", "HISS in our DFT code: both charges' relaxations, the points of both curves, and the searches for lower electronic states (160 atoms): 289 s on one H100.", "HISS relaxation of the perfect supercell, and band edges in the primitive cell, in our DFT code (160 atoms): 33 s on one H200.", "r²SCAN in our DFT code: both charges' relaxations, the points of both curves, and the searches for lower electronic states (160 atoms): 1,141 s on 32 vCPUs (AMD EPYC 9755).", "r²SCAN relaxation of the perfect supercell, and band edges in the primitive cell, in our DFT code (160 atoms): 17 s on 32 vCPUs (AMD EPYC)."]}